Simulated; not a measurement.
{"formula": "FeAl(BO3)2", "space_group": "R-3", "property": "phonon spectrum", "method": {"name": "harmonic phonons by finite displacements in r²SCAN+U", "program": "The DFT code for the forces and phonopy 4.13 for the interpolation, with our own scripts for the force constants and sums", "known_error": "In our tests of r²SCAN on magnetic insulators, mostly with a U, the highest optical frequency at Γ, without any longitudinal shift, was typically 1% from the measured one and at worst 35% (17 crystals), and the entropy, which lacks the spins' part, up to 22% too low (4)."}, "notes": ["The force constants are from frozen waves at 8 distinct wavevectors, on a superlattice that is at least 9 Å across. One 10.5 Å across wasn't run, since it might have passed our limits on one calculation's memory, time or number of runs.", "Its magnetic state has less symmetry than its space group, as has any distortion that comes with it, which can split modes, and where it makes two kinds of one named point, the softer is listed.", "The LO–TO splitting is from Born charges and ε∞ found by perturbation theory with PBEsol+U, on the crystal as relaxed in PBEsol+U, with a U of 3.5 eV on Fe, so the longitudinal modes and the highest frequency are less sure than the rest.", "The optical frequencies at Γ are without the shift of the longitudinal modes.", "On a superlattice under 10 Å across the displacements may be off by 5% or more, since it has few of the long waves on which they rest.", "The sums over the modes are given whether or not the crystal survives to each temperature, and leave out anharmonicity, thermal expansion and the spins' part.", "An instability between the calculated wavevectors could be missed, as could a weak one to a uniform strain.", "The Debye temperature is that of a Debye spectrum with the same mean frequency, and can lie far from the usual one, which rests on the sound waves.", "The dispersion's lines are in the reciprocal axes of the conventional cell, and run from Γ up to the wave that doubles the primitive cell. A point with * is interpolated, which is least sure for the lowest branches, and can make a real mode imaginary. At ζ = 0 the longitudinal modes have their shift for that direction. On a superlattice under 10 Å across, a low mode with * can be off by half or more, as one was in our test of HfVGe. The moments make some equivalent directions unlike. Each line is only one of those, and its indices don't say which.", "Wavevectors q are in the reciprocal axes of the conventional cell.", "The remaining notes are on the crystal's structure and ground state.", "In our tests on oxides, the gap in r²SCAN with a U missed measured ones by 0.5 eV on average, and was about as often too wide as too narrow.", "r²SCAN+U can choose the wrong magnetic order, or give one to a crystal that really has none."], "structure": {"cell": {"a": 4.551, "c": 14.162}, "sites": [["Fe", "3a", 0, 0, 0], ["Al", "3b", 0, 0, 0.5], ["B", "6c", 0, 0, 0.2462], ["O", "18f", 0.0141, 0.3093, 0.2468]], "relaxed_in": "r²SCAN+U (U = 2.5 eV on Fe)", "starting_structure": "a calculated one from the Alexandria database"}, "values": {"has_imaginary_modes": false, "highest_frequency_cm-1": 1394, "optical_frequencies_at_gamma_cm-1": [251, 251, 273, 294, 294, 329, 329, 407, 415, 415, 436, 447, 447, 451, 517, 663, 664, 689, 689, 698, 749, 938, 953, 1237, 1238, 1249, 1249], "highest_longitudinal_frequency_at_gamma_cm-1": 1394, "frequencies_at_zone_boundary_cm-1": {"q = (0, 0, 3/2)": [164, 164, 172, 172, 258, 283, 296, 296, 369, 369, 378, 388, 388, 441, 459, 459, 491, 513, 671, 671, 680, 680, 780, 819, 945, 947, 1239, 1239, 1248, 1248], "q = (0, 1/2, 1)": [179, 191, 196, 249, 265, 303, 304, 333, 333, 367, 372, 403, 433, 440, 449, 451, 464, 488, 626, 635, 686, 694, 718, 735, 948, 952, 1252, 1273, 1289, 1359], "q = (1/2, 0, 1/2)": [190, 200, 214, 233, 262, 271, 339, 343, 351, 360, 366, 401, 401, 406, 453, 459, 462, 479, 626, 644, 683, 701, 723, 730, 947, 950, 1254, 1271, 1322, 1352]}, "dispersion_cm-1": {"(ζ, 0, 0)": {"ζ = 0": [0, 0, 0, 251, 273, 279, 294, 295, 329, 332, 407, 415, 415, 436, 447, 451, 517, 552, 663, 664, 689, 698, 709, 749, 938, 953, 1237, 1249, 1249, 1394], "ζ = 3/4*": [146, 158, 212, 245, 264, 288, 293, 327, 329, 364, 380, 399, 417, 442, 445, 462, 484, 487, 644, 659, 678, 681, 749, 762, 945, 948, 1244, 1263, 1293, 1307], "ζ = 3/2": [179, 191, 196, 249, 265, 303, 304, 333, 333, 367, 372, 403, 433, 440, 449, 451, 464, 488, 626, 635, 686, 694, 718, 735, 948, 952, 1252, 1273, 1289, 1359]}, "(ζ, ζ, 0)": {"ζ = 0": [0, 0, 0, 251, 273, 279, 294, 295, 329, 332, 407, 415, 415, 436, 447, 451, 517, 552, 663, 664, 689, 698, 709, 749, 938, 953, 1237, 1249, 1249, 1394], "ζ = 1/3*": [194, 201, 202, 239, 275, 290, 323, 328, 350, 366, 372, 392, 403, 418, 431, 459, 475, 483, 644, 651, 668, 685, 724, 725, 950, 950, 1264, 1274, 1328, 1333], "ζ = 1/2": [179, 191, 196, 249, 265, 303, 304, 333, 333, 367, 372, 403, 433, 440, 449, 451, 464, 488, 626, 635, 686, 694, 718, 735, 948, 952, 1252, 1273, 1289, 1359]}, "(0, 0, ζ)": {"ζ = 0": [0, 0, 0, 251, 251, 294, 295, 329, 329, 343, 407, 415, 415, 439, 447, 447, 509, 517, 663, 664, 689, 689, 749, 821, 938, 953, 1237, 1238, 1249, 1249], "ζ = 3/4*": [88, 88, 150, 229, 229, 290, 291, 332, 349, 349, 392, 403, 404, 440, 455, 455, 498, 517, 666, 666, 685, 686, 765, 821, 941, 951, 1238, 1238, 1249, 1249], "ζ = 3/2": [164, 164, 172, 172, 258, 283, 296, 296, 369, 369, 378, 388, 388, 441, 459, 459, 491, 513, 671, 671, 680, 680, 780, 819, 945, 947, 1239, 1239, 1248, 1248]}}, "density_of_states": {"bin_width_cm-1": 100, "percent_of_modes": [0, 7, 13, 19, 19, 1, 13, 7, 0, 7, 0, 0, 9, 4]}, "mean_frequency_cm-1": 578, "mean_frequency_by_element_cm-1": {"Fe": 245, "Al": 401, "B": 904, "O": 554}, "debye_temperature_of_the_mean_frequency_K": 1109, "widest_gap_cm-1": 282, "branch_groups": [{"branches": 18, "range_cm-1": [0, 552], "kinetic_energy_percent": {"O": 59, "Fe": 16, "Al": 16}}, {"branches": 6, "range_cm-1": [624, 821], "kinetic_energy_percent": {"O": 72, "B": 25}}, {"branches": 2, "range_cm-1": [938, 953], "kinetic_energy_percent": {"O": 99}}, {"branches": 4, "range_cm-1": [1235, 1394], "kinetic_energy_percent": {"B": 73, "O": 26}}], "zero_point_energy_meV_per_atom": 107.5, "vibrational_free_energy_meV_per_atom": {"50 K": 107, "100 K": 107, "200 K": 103, "298 K": 95, "600 K": 40, "1000 K": -83}, "vibrational_entropy_J_per_K_mol_atoms": {"50 K": 0.2, "100 K": 1.4, "200 K": 6.0, "298 K": 11.0, "600 K": 23.5, "1000 K": 34.8}, "isochoric_heat_capacity_J_per_K_mol_atoms": {"50 K": 0.6, "100 K": 3.5, "200 K": 10.2, "298 K": 14.6, "600 K": 20.8, "1000 K": 23.2}, "isochoric_specific_heat_at_298_K_J_per_g_K": 0.73, "mean_on_site_force_constant_N_per_m": {"Fe": 240, "Al": 285, "B": 623, "O": 365}, "rms_displacement_along_one_axis_at_298_K_Å": {"Fe": 0.059, "Al": 0.057, "B": 0.061, "O": 0.064}, "rms_displacement_along_one_axis_at_0_K_Å": {"Fe": 0.038, "Al": 0.042, "B": 0.049, "O": 0.05}, "rms_displacement_by_axis_at_298_K_Å": {"Fe": {"c": 0.06, "perpendicular to c": 0.059}, "Al": {"c": 0.06, "perpendicular to c": 0.056}, "B": {"c": 0.068, "perpendicular to c": 0.057}, "O": {"c": 0.072, "perpendicular to c": 0.059}}}, "ground_state": {"method": "r²SCAN+U", "program": "dft", "energy_above_hull_meV_per_atom": 5, "magnetic_order": "antiferromagnetic"}, "notes_on_the_results": {"notes": ["The zone's boundary is listed only where a wave doubles the cell. The softest mode there has 65% of its kinetic energy on Fe and 28% on O, and moves the atoms mostly perpendicular to c. Fe moves furthest.", "The forces are those of its calculated antiferromagnetic order at 0 K."]}, "run_times": {"this_property": ["r²SCAN+U single point, 153 runs (spin-polarised): from 7 s (20 atoms, 108 k-points) to 31 s (40 atoms, 54 k-points) on 16 vCPUs, summing to 44 min.", "PBEsol+U single point (20 atoms, 60 k-points, spin-polarised): 14 s on 4 vCPUs (AMD EPYC).", "PBEsol+U single point (20 atoms, 224 k-points, spin-polarised): 12 s on 16 vCPUs (AMD EPYC).", "PBEsol+U relaxation (20 atoms, 60 k-points, spin-polarised, 5 steps): 10 s on 16 vCPUs (AMD EPYC).", "PBEsol+U single point with band energies, 3 runs (20 atoms, 224 k-points, spin-polarised): from 11 s (bands at 15 k-points) to 18 s (bands at 195 k-points) on 16 vCPUs (AMD EPYC), summing to 46 s.", "PBEsol+U DFPT permittivity and Born charges with their ground state (20 atoms, 90 k-points, further k-points of its own for the field's response, spin-polarised): 28 s on 16 vCPUs (AMD EPYC).", "phonopy, phonon spectrum and thermal properties from given force constants (10 atoms): 8 s on 4 vCPUs (Intel Xeon).", "phonopy, phonon density of states from given force constants (10 atoms): 5 s on 4 vCPUs (Intel Xeon).", "phonopy, phonon dispersion from given force constants (10 atoms): 1 s on 4 vCPUs (Intel Xeon).", "Together these used 12 vCPU-hours."]}}